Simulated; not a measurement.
{"formula": "Bi2Ge3S6", "space_group": "R3m", "property": "Seebeck coefficient against doping and temperature", "of": {"carriers": "holes"}, "method": {"name": "Boltzmann equation at a constant relaxation time, on r²SCAN's bands with spin–orbit coupling and without rVV10", "program": "The DFT code and BoltzTraP2 26.3.1", "known_error": "In our tests on six undoped semimetals at 300 K, it had the wrong sign in four, and missed the measured coefficients by 9 to 177 μV/K. In later tests with the DFT code on ScAs and WSi₂, whose bands overlap by over 1 eV, it had the right signs, and missed their small coefficients by up to 7 μV/K. Our only test on a doped crystal whose bands overlap by over 0.1 eV in r²SCAN was Cu₃SbSe₄, which is really a semiconductor, and there it missed measured coefficients by up to 340 μV/K. Our checks add no k-points between the lines that a note describes, so a value can occasionally be off by several times what they show, above all where many bands cross near an edge, as in a supercell."}, "notes": ["Each mass is that of one parabolic band with as many holes and the same conductivity or Seebeck coefficient. Those are of the holes alone, and count the undoped crystal's own among them.", "The values without an axis are for grains of all orientations side by side.", "While one sign of carrier conducts, the coefficient depends on how the relaxation time changes with energy, and not on its length. The second set of values has scattering in proportion to the density of states, which in doped crystals missed measurements by more, nearly always falling short, and sometimes had the wrong sign. Among undoped semimetals it had the measured sign in CoSi, NbP, NbAs, TaAs and ScAs, but on r²SCAN's bands not in Fe₂VAl.", "Doping only moves the Fermi level in the static crystal's bands, which is crude at 10²¹ per cm³. Phonon drag and polarons are left out, and whether the crystal can be so doped or so heated isn't calculated."], "caution": "Some of these results are doubtful; see the notes after them.", "structure": {"cell": {"a": 3.808, "c": 60.313}, "sites": [["Bi", "3a", 0, 0, 0], ["Bi", "3a", 0, 0, 0.2684], ["Ge", "3a", 0, 0, 0.4532], ["Ge", "3a", 0, 0, 0.5383], ["Ge", "3a", 0, 0, 0.7295], ["S", "3a", 0, 0, 0.0829], ["S", "3a", 0, 0, 0.1856], ["S", "3a", 0, 0, 0.3602], ["S", "3a", 0, 0, 0.6346], ["S", "3a", 0, 0, 0.806], ["S", "3a", 0, 0, 0.9087]], "relaxed_in": "r²SCAN+rVV10", "starting_structure": "a calculated one from the Alexandria database"}, "values": {"net_doping_per_cm3": [1e+18, 1e+19, 1e+20, 1e+21], "seebeck_coefficient_microvolt_per_K": {"300 K": [-14, -14, -16, -21], "600 K": [-21, -21, -23, -22], "900 K": [-22, -22, -23, -12]}, "seebeck_coefficient_with_scattering_by_density_of_states_microvolt_per_K": {"300 K": [-7, -7, -9, 14], "600 K": [-3, -3, -3, 16], "900 K": [4, 4, 5, 11]}, "seebeck_coefficient_by_axis_microvolt_per_K": {"a": {"300 K": [-16, -16, -18, -25], "600 K": [-25, -25, -27, -29], "900 K": [-28, -28, -29, -20]}, "c": {"300 K": [14, 14, 13, 6], "600 K": [26, 26, 25, 27], "900 K": [40, 40, 40, 46]}}, "conductivity_over_relaxation_time_1e18_per_ohm_m_s": {"300 K": [37, 36, 36, 25], "600 K": [35, 35, 34, 26], "900 K": [34, 34, 33, 28]}, "conductivity_over_relaxation_time_by_axis_1e18_per_ohm_m_s": {"a": {"300 K": [51, 51, 49, 33], "600 K": [48, 48, 47, 35], "900 K": [46, 46, 45, 37]}, "c": {"300 K": [8.5, 8.5, 8.7, 9.8], "600 K": [8.4, 8.4, 8.6, 10], "900 K": [8.6, 8.6, 8.8, 11]}}, "undoped_seebeck_coefficient_microvolt_per_K": {"300 K": -14, "600 K": -21, "900 K": -22}, "undoped_seebeck_coefficient_with_scattering_by_density_of_states_microvolt_per_K": {"300 K": -7, "600 K": -3, "900 K": 4}, "undoped_seebeck_coefficient_by_axis_microvolt_per_K": {"a": {"300 K": -16, "600 K": -25, "900 K": -28}, "c": {"300 K": 14, "600 K": 26, "900 K": 40}}, "undoped_conductivity_over_relaxation_time_1e18_per_ohm_m_s": {"300 K": 37, "600 K": 35, "900 K": 34}, "undoped_conductivity_over_relaxation_time_by_axis_1e18_per_ohm_m_s": {"a": {"300 K": 51, "600 K": 48, "900 K": 46}, "c": {"300 K": 8.5, "600 K": 8.4, "900 K": 8.6}}, "undoped_carriers_of_each_sign_per_cm3": {"300 K": 6.3e+20, "600 K": 6.6e+20, "900 K": 7.1e+20}, "fermi_level_below_the_valence_band_top_eV": {"300 K": [0.22, 0.22, 0.23, 0.35], "600 K": [0.23, 0.23, 0.24, 0.36], "900 K": [0.23, 0.23, 0.24, 0.37]}, "conductivity_mass_in_electron_masses": {"300 K": [0.98, 0.99, 1.0, 1.6], "600 K": [1.1, 1.1, 1.1, 1.6], "900 K": [1.2, 1.2, 1.3, 1.7]}, "seebeck_mass_in_electron_masses": {"300 K": [0.26, 0.26, 0.23, 0.23], "600 K": [0.42, 0.42, 0.4, 0.37], "900 K": [0.51, 0.51, 0.5, 0.56]}, "overlap_of_these_bands_eV": 0.4}, "ground_state": {"method": "r²SCAN+rVV10", "program": "dft", "energy_above_hull_meV_per_atom": 130, "magnetic_order": "none"}, "notes_on_the_results": {"notes": ["The undoped crystal's own electrons and holes change the coefficient by 10 μV/K or more up to 10²¹ per cm³ at 300 K, up to 10²¹ at 600 K and up to 10²¹ at 900 K, and the second set's often at heavier doping and lower temperature too. Those values, of which some even have their sign reversed, hang on the overlap, and on giving electrons and holes the same relaxation time. r²SCAN can close a real gap. HSE06 gives these bands no gap.", "The bands have an overlap of 0.40 eV, against an overlap of 0.49 eV without spin–orbit coupling. A narrow gap or an overlap can change much with the method, and these results with it.", "The sums count the calculated bands' states within 1.2 eV of the band edges, with BoltzTraP2's limit on the Fermi function's argument (fd._FD_XMAX) set to 60. For the second set, our script finds the mean squared velocity at each energy in bins of 0.005 meV, on up to eight randomly shifted k-meshes.", "BoltzTraP2 interpolated the bands from 2,690 k-points that symmetry leaves distinct, and misses further points near the edges by about 1 meV. The crystal's lattice planes lie up to 20.1 Å apart, so each k-point near a band edge was put on a line of 16 across the zone, at right angles to those planes. As a check, the sums were repeated with lines of half as many, and with a Fourier series that is smoother from one line to the next, and on a coarser mesh of the interpolated bands, each time with other random shifts. That changes the given tables of Seebeck coefficients and conductivities by 1% or less, with a coefficient's size taken as at least 86 μV/K and at most 500.", "If the real crystal has a gap, even HSE06 may leave it too narrow or closed, since the structure was relaxed without one, which can move the bonds that set it.", "The undoped values hang on the overlap, and the coefficient above all on the assumption that electrons and holes have the same relaxation time. At 900 K the two sets disagree even in its sign, so the bands alone don't settle it.", "No doping that was calculated gives the coefficient the carriers' own sign, so they have no power factor.", "The remaining notes are on the crystal's structure and ground state.", "Another structure of this formula, one built by analogy with a form of Pb₃Bi₂S₆, in space group C2/m, lies 41 meV per atom below the crystal.", "Spin–orbit coupling takes the ground state's density of states at the Fermi level from 0.16 to 0.21 per eV per atom."]}, "run_times": {"this_property": ["r²SCAN single point (11 atoms, 49 k-points): 8 s on 4 vCPUs (AMD EPYC 7R32).", "r²SCAN single point (11 atoms, 338 k-points): 31 s on 4 vCPUs (Intel Xeon Platinum 8488C).", "r²SCAN single point with band energies, 3 runs (11 atoms, 200 k-points): from 16 s (bands at 30 k-points) to 1.7 min (bands at 306 k-points) on 4 vCPUs (Intel Xeon), summing to 2.9 min.", "r²SCAN single point with band energies (11 atoms, 200 k-points, bands at 11 k-points): 3 s on one H100 GPU.", "r²SCAN+SOC single point with band energies, 4 runs (11 atoms, 256 k-points): from 21 s (bands at 24 k-points) to 2.9 min (bands at 255 k-points) on 16 vCPUs, summing to 6.0 min.", "r²SCAN+SOC single point with band energies, 10 runs (11 atoms, 256 k-points): from 1.8 min (bands at 226 k-points) to 7.7 min (bands at 225 k-points) on 16 vCPUs (Intel Xeon), summing to 33 min.", "BoltzTraP2, band interpolation and Boltzmann transport, 4 runs (11 atoms, 14 bands): from 54 s (1,354 irreducible k-points) to 2.3 min (2,690 irreducible k-points) on 4 vCPUs (AMD EPYC), summing to 7.3 min.", "Together these used 11 vCPU-hours and 3 s of an H100."]}}